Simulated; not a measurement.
{"formula": "Rb2S2O3·H2O", "space_group": "C2/m", "property": "elastic stiffness", "method": {"name": "r²SCAN, from the stresses under small strains with the atoms relaxed, at 0 K", "program": "dft", "known_error": "In our tests of r²SCAN on semiconductors and insulators without moments, the bulk modulus was typically 6% from the measured one (167 crystals), and the shear modulus 4%, mostly too high (57)."}, "notes": ["The remaining notes are on the crystal's structure and ground state.", "The gap in r²SCAN is typically 20 to 30% too narrow, by our tests."], "caution": "Some of these results are doubtful; see the notes after them.", "values": {"bulk_modulus_GPa": null, "shear_modulus_GPa": null, "young_modulus_GPa": null, "poisson_ratio": null, "elastically_stable": null, "elastic_constants_GPa": null, "density_g_per_cm3": 3.03}, "structure": {"cell": {"a": 10.313, "b": 5.938, "c": 11.871, "beta": 114.82}, "sites": [["Rb", "4i", 0.1316, 0, 0.4281], ["Rb", "4i", 0.3277, 0, 0.8301], ["H", "4i", -0.0526, 0, 0.0878], ["H", "4i", 0.1136, 0, 0.1342], ["S", "4i", 0.3193, 0, 0.1246], ["S", "4i", 0.4113, 0, 0.3149], ["O", "4i", 0.0358, 0, 0.1617], ["O", "4i", 0.4324, 0, 0.6432], ["O", "8j", 0.1369, 0.2953, 0.6432]], "relaxed_in": "r²SCAN", "starting_structure": "a calculated one from the Materials Project"}, "ground_state": {"method": "r²SCAN", "program": "dft", "energy_above_hull_meV_per_atom": 44, "magnetic_order": "none"}, "notes_on_the_results": {"notes": ["A strain of about 1% moves atoms by up to 0.86 Å, and that cell ends about 4 meV per atom below the relaxed crystal. So the crystal is unstable, or only a small barrier keeps it from a lower structure, and there are no reliable elastic constants. Atoms of the site H1, counting that element's sites in the structure's order, move furthest, one of them roughly along [1−21], under the strain ε₁ = −0.2%, ε₃ = +0.2%, ε₄ = −0.2%, ε₅ = +1.5%, ε₆ = −1.5% (x along a and y in the plane of a and b).", "A linear fit to the stresses all the same gives, in GPa, C₁₁ = 36.8, C₁₂ = 22.6, C₁₃ = 7.3, C₂₂ = 33.1, C₂₃ = 5.9, C₃₃ = 34.2, C₄₄ = −26.4, C₅₅ = 7.1, C₆₆ = −44.0, C₁₅ = 0.7, C₂₅ = −0.4, C₃₅ = −3.3, C₄₆ = 37.0 (atoms relaxed under strains of about 1%, x along a and y in the plane of a and b). By those the crystal would be mechanically unstable, but such a fit can't show that it is. These numbers may be far off, and don't count as results.", "That fit includes the lower structure's stress, so its numbers aren't this crystal's.", "The remaining notes are on the crystal's structure and ground state.", "The crystal's relaxation moved far from the starting structure."]}, "run_times": {"this_property": ["r²SCAN relaxation in a fixed cell for the elastic constants, 8 runs (20 atoms, 64 k-points): from 13 s (7 steps) to 66 s (15 steps) on 16 vCPUs (AMD EPYC), summing to 3.9 min."]}}